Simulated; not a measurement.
{"formula": "VNi3", "space_group": "I4/mmm", "property": "optical response and colour of a metal", "method": {"name": "r²SCAN", "program": "dft", "known_error": "In our tests on 21 metals, its reflectance near 633 nm missed the measured one by 4 percentage points in the median, but by 19 to 28 in copper, TiN and AuAl₂, and in an earlier test by 38 in VN."}, "notes": ["The spectrum is that of independent particles, without local fields or spin–orbit coupling. The free electrons' damping isn't calculated, but taken as 0.1 eV. The transitions between bands are smeared by 0.1 eV, and their lifetimes, which would smooth peaks and dips, are left out.", "A reflectance is a flat surface's at normal incidence, and the colour is that of its mirror reflection in daylight. They and ε are means over polarisations. The film is free-standing and has that mean ε, and the sunlight is AM1.5G. The sphere is far smaller than the wavelength, and a value for a range is a mean over photon energy.", "The lowest plasmon is taken as the first energy at which ε₁ rises through zero with an ε₂ under 2, or under 5 if that zero is sharp. The strongest peak of energy loss can lie far higher."], "values": {"unscreened_plasma_energy_of_free_electrons_eV": 3.91, "polarisation_of_plasmon_and_onset": "none, as they are those of the mean ε", "lowest_plasmon_eV": 6.53, "interband_onset_eV": null, "reflectance_percent": {"450 nm": 73, "550 nm": 72, "633 nm": 68, "650 nm": 68}, "permittivity_at_633_nm": {"ε1": 12, "ε2": 64}, "interband_ε2": {"0.5 eV": 25, "0.75 eV": 35, "1 eV": 42, "1.25 eV": 36, "1.5 eV": 49, "2 eV": 65, "3 eV": 19, "5 eV": 6.1}, "colour_CIELAB": {"L*": 88, "a*": -2, "b*": -1, "C*": 2}, "sunlight_absorbed_by_an_opaque_piece_percent": 34, "daylight_through_a_10_nm_film_percent": 6, "width_of_hyperbolic_range_eV": 0.0, "absorption_of_a_small_sphere_in_water_um2_per_um3": {"400 to 700 nm": 6.3, "700 to 1350 nm": 2.1}, "mean_interband_ε2_from_800_to_2500_nm": 38}, "structure": {"cell": {"a": 3.49, "c": 7.131}, "sites": [["V", "2a", 0, 0, 0], ["Ni", "2b", 0, 0, 0.5], ["Ni", "4d", 0, 0.5, 0.25]], "relaxed_in": "r²SCAN", "starting_structure": "a measured one from the Crystallography Open Database"}, "ground_state": {"method": "r²SCAN", "program": "dft", "energy_above_hull_meV_per_atom": 0, "magnetic_order": "none"}, "notes_on_the_results": {"notes": ["The mean ε₁ first rises through zero at 0.47 eV, but with an ε₂ of 37 that is too damped to count as a plasmon. The lowest zero that is sharp, or has little loss, is the plasmon at 6.53 eV. By axis, the lowest plasmons are: 6.57 eV (a zero at 0.46 eV is too damped) across c and 6.44 eV (a zero at 0.48 eV is too damped) along c.", "Up to 8 eV, the mean ε₂ of the transitions between bands has local peaks of 65 at 2.0 eV and 6.8 at 6.8 eV. It is already over 1 at 0.3 eV, the lowest energy that is looked at, so no onset is given. A clear window, in which it stays under 1 just above the plasmon, is looked for only where the plasmon lies under 5 eV.", "The absorption of a small sphere of it in water has no strong, clear peak between 0.5 and 5 eV, but rises to 69 μm² per μm³ by 5 eV. The sphere's plasmon needs ε₁ near −3.5 and a small ε₂.", "From 6.45 eV to 6.57 eV, ε₁ is negative for one polarisation and positive for another. But to count as hyperbolic it has to be larger in size than ε₂ in both, and no such range is 0.05 eV wide. Within that stretch it comes nearest at 6.51 eV, where ε is −0.63 + 3.3i across c and 0.60 + 3.6i along c."]}, "run_times": {"this_property": ["r²SCAN single point with independent-particle optics (4 atoms, 1,600 k-points, 36 empty bands): 4.0 min on 4 vCPUs (Intel Xeon)."]}}